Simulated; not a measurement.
{"formula": "Ag4ZnGa", "space_group": "Pnma", "property": "plasma frequency and Fermi velocity", "method": {"name": "r²SCAN", "program": "The DFT code and BoltzTraP2 26.3.1", "known_error": "In our tests on 28 metals, its plasma frequencies missed the measured ones by 13% in the median and were mostly too high, most of all in the magnets Fe and FeSn, at 1.7 and 2.6 times the measured."}, "notes": ["BoltzTraP2 interpolated the bands from 4494 irreducible k-points. The sums over the Fermi surface are at 300 K, without spin–orbit coupling. The plasma frequency is Drude's, unscreened. All electrons are taken to have one mean free path λ, which isn't calculated. Correlations that make electrons heavier are left out."], "values": {"plasma_frequency_eV": 6.13, "rms_fermi_velocity_1e5_m_per_s": 10.3, "resistivity_times_mean_free_path_1e-16_ohm_m2": 14.3, "lowest_plasma_frequency_eV": 5.63, "highest_plasma_frequency_eV": 6.39, "resistivity_times_mean_free_path_along_best_axis_1e-16_ohm_m2": 13.5, "resistivity_times_mean_free_path_along_worst_axis_1e-16_ohm_m2": 15.2}, "structure": {"cell": {"a": 7.651, "b": 2.906, "c": 17.724}, "sites": [["Ag", "4c", 0.057, 0.25, 0.0661], ["Ag", "4c", 0.0643, 0.25, 0.7999], ["Ag", "4c", 0.1046, 0.25, 0.5587], ["Ag", "4c", 0.1057, 0.25, 0.3265], ["Zn", "4c", 0.2482, 0.25, 0.9397], ["Ga", "4c", 0.257, 0.25, 0.1873]], "relaxed_in": "r²SCAN", "starting_structure": "a calculated one from the Alexandria database"}, "ground_state": {"method": "r²SCAN", "program": "dft", "energy_above_hull_meV_per_atom": 0, "magnetic_order": "none"}, "notes_on_the_results": {"notes": ["The plasma frequency is 6.39 eV along a, 6.35 along c and 5.63 along b, with a root mean square of 6.13. On their own k-mesh, these sums have 0.22 states per eV and atom at the Fermi level.", "The resistivity times λ is 13.5 × 10⁻¹⁶ Ω m² along a, 14.3 along c and 15.2 along b, with a harmonic mean of 14.3."]}, "run_times": {"this_property": ["r²SCAN single point with band energies, 28 runs (24 atoms, 132 k-points): from 28 s (bands at 51 k-points) to 3.0 min (bands at 345 k-points) on 16 vCPUs, summing to 56 min.", "BoltzTraP2, band interpolation and Boltzmann transport, 5 runs (24 atoms, 12 bands): from 8 s (51 irreducible k-points) to 27 s (1,716 irreducible k-points) on 4 vCPUs (AMD EPYC), summing to 74 s.", "BoltzTraP2, band interpolation and Boltzmann transport (24 atoms, 12 bands, 4,494 irreducible k-points): 70 s on 32 vCPUs (AMD EPYC).", "Together these used 16 vCPU-hours."]}}